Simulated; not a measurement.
{"formula": "CsReO4", "space_group": "I4_1/amd", "property": "electronic permittivity and Born charges", "method": {"name": "HSE06 perturbation theory, with the ions held, on the structure from r²SCAN", "program": "dft", "known_error": "In our tests of HSE06 on 19 crystals without moments, the electronic permittivity was typically 2% from the measured one, and at worst 35% too low."}, "notes": ["The indices and the reflectance, at normal incidence, hold well below the gap and above the vibrations, and the polarisability is by Clausius and Mossotti's relation. A single permittivity is a mean over directions, and the single index and the reflectance follow from the mean electronic permittivity. The principal indices are listed lowest first, and the birefringence is their spread.", "Tensors have x along a and y in the plane of a and b, and a Born tensor is that of the atom at its site's listed position, with a row for each direction of the field.", "The values leave out spin–orbit coupling.", "The remaining notes are on the crystal's structure and ground state.", "A real form can lie above another if it is made at high pressure or temperature. DFT can also misrank two forms, as r²SCAN puts rutile above anatase, and hcp Co above bcc.", "The gap in r²SCAN is typically 20 to 30% too narrow, by our tests."], "caution": "Some of these results are doubtful; see the notes after them.", "values": {"electronic_permittivity": 2.48, "refractive_index": 1.58, "principal_refractive_indices": [1.571, 1.578, 1.578], "birefringence": 0.006, "reflectance_below_the_gap": 0.05, "electronic_polarisability_Å3_per_formula_unit": 10.2, "electronic_permittivity_tensor": [[2.49, 0, 0], [0, 2.49, 0], [0, 0, 2.47]], "born_charges_e": [{"site": "Cs", "mean": 1.45, "tensor": [[1.4, 0, 0], [0, 1.4, 0], [0, 0, 1.54]]}, {"site": "Re", "mean": 3.18, "tensor": [[3.2, 0, 0], [0, 3.2, 0], [0, 0, 3.15]]}, {"site": "O", "mean": -1.16, "tensor": [[-0.56, 0, 0], [0, -1.74, -0.87], [0, -0.82, -1.17]]}]}, "structure": {"origin_choice": 2, "cell": {"a": 5.912, "c": 14.749}, "sites": [["Cs", "4a", 0, 0.75, 0.125], ["Re", "4b", 0, 0.25, 0.375], ["O", "16h", 0, 0.0101, 0.3079]], "relaxed_in": "r²SCAN", "starting_structure": "a calculated one from the Materials Project"}, "ground_state": {"method": "r²SCAN", "program": "dft", "energy_above_hull_meV_per_atom": 10, "magnetic_order": "none"}, "notes_on_the_results": {"notes": ["The structure's stability wasn't tested in HSE06. In r²SCAN a vibration at Γ is imaginary, at 49i cm⁻¹.", "The remaining notes are on the crystal's structure and ground state.", "The crystal lies 10 meV per atom above another structure of this formula, one from the Materials Project in space group Pnma."]}, "run_times": {"this_property": ["HSE06 single point (12 atoms, 9 k-points): 4 s on 16 vCPUs (AMD EPYC).", "HSE06 DFPT permittivity and Born charges with their ground state (12 atoms, 9 k-points, further k-points of its own for the field's response): 19 s on 16 vCPUs (AMD EPYC).", "Together these used 6.1 vCPU-minutes."]}}